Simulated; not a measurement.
{"conductor": "IrSi (MnP type)", "space_group": "Pnma (62)", "shape": "a free-standing (100) film with both faces ending in Si that, as cut, lies 1.00 Å above the next layer, of Ir", "atoms_in_the_bare_cut's_repeat": "Ir6Si6", "nominal_thickness_nm_at_r²SCAN's_lattice": 0.83, "series": ["The (100) films of IrSi (MnP type) with both faces ending in Si that, as cut, lies 1.00 Å above the next layer, of Ir"], "about": "The ballistic conductance counts the channels that are open along the current, with the atoms at rest. It's the most that this perfect periodic structure could pass, with ideal contacts, and isn't a resistivity: a real line conducts far less once it's longer than a mean free path, and roughness can scatter its surface's states most.", "method": "Plane-wave PAW DFT in VASP, in r²SCAN, PBEsol, RPBE and PBEsol+SOC, at 450 eV, with the datasets Si and Ir, about 15 Å of vacuum and no dipole correction. The structure is r²SCAN's, and in PBEsol and RPBE it's scaled evenly to that method's own bulk volume, without being relaxed again. PBEsol+SOC adds spin–orbit coupling to PBEsol's converged potential, without further self-consistency. The self-consistent run, which gives the work function, has a Gaussian smearing of 0.06 eV, and k-points that span 60 Å or more. In its fixed potential we took the bands and their slopes at 840 k-points in r²SCAN, on a mesh that is 3 times as fine near the Fermi level. Our own script then continued each level linearly across its cell of that mesh, found the chemical potential at 300 K, and averaged the number of open channels over the electrons' energies. The bulk's values are calculated likewise, along the same direction. The nominal thickness is that of a layer that holds the conductor's atoms at the bulk's mean volume for an atom. The excess energy is at 0 K, over as much of the bulk crystal as its atoms make. 1 fΩ m² is 10⁻¹⁵ Ω m², and one quantum is 77.5 µS.", "structure_found_by": "It's a flat cut through the crystal. It keeps r²SCAN's bulk lattice along its plane, in the shortest repeat. PBEsol relaxed all its atoms, both as cut and from a shaken start with no symmetry. The shaken one ended no lower, to within 5 meV, so r²SCAN then relaxed the other. Longer repeats and other packings weren't searched, so it needn't be the lowest form, and a real film might reconstruct or break up. r²SCAN's relaxation has 0.1 eV of smearing, and k-points that span 40 Å or more. With those it also tried a start with parallel moments and one with mixed signs. No moment of 0.1 μB stayed that lowers the cell by 3 meV, so the final runs start with no spin.", "tests": "Our sums gave free electrons' exact conductance within 1% in one, two and three dimensions, but they can miscount at a node or a small gap, usually upwards, unless the mesh there is very fine. Several metals' bulk conductances are within about 1% of those that a second code, our DFT code, gave by another method, and CoSi's and CuAl2's within 3%. A finer mesh moved most tested bulks' by at most about 1%. In seven films, of Cu, Ru, Mo, NiAl, MoP, CoSi and NbAs, a cutoff of 600 eV, 5 Å more vacuum, denser k-points or a finer mesh for the bands moved r²SCAN's conductance by at most 1.1%, its excess energy by 0.4% and its work function by 0.03 eV (0.7%). ", "lab_check": "The conductance hasn't been checked against measurements. The work functions missed our check, on 24 clean faces of ten elements, in films of 1.5 nm or more, against Derry, Kern and Worth's recommended values (as arXiv:1902.07811 quotes them). On average r²SCAN's were 0.28 eV (5.9%) off, PBEsol's 0.20 eV (4.2%) and RPBE's 0.41 eV (8.7%), mostly too low, where our mark was 5%. Their changes between faces were 38 to 43% off, against a mark of 35%, though about 89% had the right sign.", "results": {"r²SCAN": {"ballistic_conductance_along": {"[010]": {"in_quanta_of_2e2_over_h_per_nm_of_width": 5.67, "per_area_of_the_cross_section_per_fOhm_m2": 0.528, "the_bulk's_per_fOhm_m2": 0.681, "over_the_bulk's": 0.775, "quanta_with_the_chemical_potential_shifted_by_eV": {"-0.2": 6.98, "-0.1": 6.38, "+0.1": 5.78, "+0.2": 5.76}, "conductivity_over_the_bulk's_if_all_states_had_one_lifetime": 0.507}, "[001]": {"in_quanta_of_2e2_over_h_per_nm_of_width": 5.98, "per_area_of_the_cross_section_per_fOhm_m2": 0.557, "the_bulk's_per_fOhm_m2": 0.318, "over_the_bulk's": 1.75, "quanta_with_the_chemical_potential_shifted_by_eV": {"-0.2": 6.64, "-0.1": 6.12, "+0.1": 6.16, "+0.2": 6.01}, "conductivity_over_the_bulk's_if_all_states_had_one_lifetime": 1.66}}, "density_of_states_at_the_chemical_potential_per_eV_and_atom_of_the_conductor": 0.504, "the_bulk's_density_of_states": 0.323, "work_function_eV": 5.07, "excess_energy_eV_per_atom": 0.586, "excess_energy_per_nominal_surface_J_m2": 2.76}, "PBEsol": {"lengths_scaled_by": 0.9965, "ballistic_conductance_along": {"[010]": {"in_quanta_of_2e2_over_h_per_nm_of_width": 5.77, "per_area_of_the_cross_section_per_fOhm_m2": 0.539, "the_bulk's_per_fOhm_m2": 0.693, "over_the_bulk's": 0.777, "quanta_with_the_chemical_potential_shifted_by_eV": {"-0.2": 7.06, "-0.1": 6.56, "+0.1": 6.01, "+0.2": 6.27}, "conductivity_over_the_bulk's_if_all_states_had_one_lifetime": 0.513}, "[001]": {"in_quanta_of_2e2_over_h_per_nm_of_width": 6.54, "per_area_of_the_cross_section_per_fOhm_m2": 0.611, "the_bulk's_per_fOhm_m2": 0.33, "over_the_bulk's": 1.85, "quanta_with_the_chemical_potential_shifted_by_eV": {"-0.2": 7.45, "-0.1": 6.47, "+0.1": 6.69, "+0.2": 6.41}, "conductivity_over_the_bulk's_if_all_states_had_one_lifetime": 1.85}}, "density_of_states_at_the_chemical_potential_per_eV_and_atom_of_the_conductor": 0.544, "the_bulk's_density_of_states": 0.352, "work_function_eV": 5.07, "excess_energy_eV_per_atom": 0.601, "excess_energy_per_nominal_surface_J_m2": 2.85}, "RPBE": {"lengths_scaled_by": 1.0094, "ballistic_conductance_along": {"[010]": {"in_quanta_of_2e2_over_h_per_nm_of_width": 5.65, "per_area_of_the_cross_section_per_fOhm_m2": 0.521, "the_bulk's_per_fOhm_m2": 0.676, "over_the_bulk's": 0.771, "quanta_with_the_chemical_potential_shifted_by_eV": {"-0.2": 7.08, "-0.1": 6.43, "+0.1": 5.84, "+0.2": 5.81}, "conductivity_over_the_bulk's_if_all_states_had_one_lifetime": 0.516}, "[001]": {"in_quanta_of_2e2_over_h_per_nm_of_width": 6.06, "per_area_of_the_cross_section_per_fOhm_m2": 0.559, "the_bulk's_per_fOhm_m2": 0.325, "over_the_bulk's": 1.72, "quanta_with_the_chemical_potential_shifted_by_eV": {"-0.2": 7.05, "-0.1": 6.25, "+0.1": 6.16, "+0.2": 5.98}, "conductivity_over_the_bulk's_if_all_states_had_one_lifetime": 1.67}}, "density_of_states_at_the_chemical_potential_per_eV_and_atom_of_the_conductor": 0.557, "the_bulk's_density_of_states": 0.371, "work_function_eV": 4.88, "excess_energy_eV_per_atom": 0.501, "excess_energy_per_nominal_surface_J_m2": 2.31}, "PBEsol+SOC": {"lengths_scaled_by": 0.9965, "ballistic_conductance_along": {"[010]": {"in_quanta_of_2e2_over_h_per_nm_of_width": 4.63, "per_area_of_the_cross_section_per_fOhm_m2": 0.433, "the_bulk's_per_fOhm_m2": 0.68, "over_the_bulk's": 0.637, "quanta_with_the_chemical_potential_shifted_by_eV": {"-0.2": 5.27, "-0.1": 4.86, "+0.1": 4.98, "+0.2": 6.0}, "conductivity_over_the_bulk's_if_all_states_had_one_lifetime": 0.327}, "[001]": {"in_quanta_of_2e2_over_h_per_nm_of_width": 6.3, "per_area_of_the_cross_section_per_fOhm_m2": 0.588, "the_bulk's_per_fOhm_m2": 0.313, "over_the_bulk's": 1.88, "quanta_with_the_chemical_potential_shifted_by_eV": {"-0.2": 5.35, "-0.1": 6.15, "+0.1": 5.98, "+0.2": 5.88}, "conductivity_over_the_bulk's_if_all_states_had_one_lifetime": 1.94}}, "density_of_states_at_the_chemical_potential_per_eV_and_atom_of_the_conductor": 0.579, "the_bulk's_density_of_states": 0.356}}, "agreement_on_the_conductance_per_area": {"[010]": {"range_across_methods_as_percent_of_their_mean": 21, "it_is": "below the bulk's in every method"}, "[001]": {"range_across_methods_as_percent_of_their_mean": 9, "it_is": "above the bulk's in every method"}}, "inside_the_film": {"about": "In r²SCAN. The shares of the conductance along [010] weigh each state by its projections on the atoms' spheres, which favour d orbitals.", "layers": 9, "spacings_of_the_top_layers_in_the_bulk_and_here_A": [[1.008, 0.848], [1.008, 0.975], [0.758, 0.774]], "percent_of_the_conductance_by_layer_from_the_top": [["Si", 2.0], ["Ir2", 30.3], ["Si", 1.1], ["Si", 1.3], ["Ir2", 30.5], ["Si", 1.3], ["Si", 1.1], ["Ir2", 30.3], ["Si", 2.0]]}, "structure_in_r²SCAN": {"repeat_A": [[3.2566, 0.0, 0.0], [0.0, 6.2777, 0.0]], "currents'_directions": {"[010]": [1.0, 0.0, 0.0], "[001]": [0.0, 1.0, 0.0]}, "atoms_A": [["Si", 2.442, 8.988, 7.692], ["Ir", 2.442, 4.927, 8.546], ["Ir", 0.814, 7.496, 8.534], ["Si", 0.814, 3.542, 9.515], ["Si", 2.442, 6.671, 10.289], ["Ir", 2.442, 4.412, 11.322], ["Ir", 0.814, 8.143, 11.278], ["Si", 0.814, 5.885, 12.311], ["Si", 2.442, 9.014, 13.085], ["Ir", 2.442, 5.059, 14.066], ["Ir", 0.814, 7.629, 14.054], ["Si", 0.814, 3.568, 14.908]]}, "run_times": ["r²SCAN relaxation of a bulk crystal, in VASP, 2 runs (8 atoms): 68 to 396 s each on 16 vCPUs (AMD EPYC).", "r²SCAN bands of a bulk crystal, in VASP (8 atoms): 623 s on 32 vCPUs (AMD EPYC).", "PBEsol relaxation of a bulk crystal, in VASP, 2 runs (8 atoms): 51 to 245 s each on 16 vCPUs (AMD EPYC).", "PBEsol bands of a bulk crystal, in VASP (8 atoms): 391 s on 32 vCPUs (AMD EPYC).", "RPBE relaxation of a bulk crystal, in VASP, 2 runs (8 atoms): 37 to 242 s each on 16 vCPUs (AMD EPYC).", "RPBE bands of a bulk crystal, in VASP (8 atoms): 320 s on 32 vCPUs (AMD EPYC).", "PBEsol bands with spin–orbit coupling of a bulk crystal, in VASP (8 atoms): 1,345 s on 32 vCPUs (Intel Xeon).", "PBEsol relaxation of a film, in VASP, 2 runs (12 atoms): 257 to 750 s each on 16 vCPUs (AMD EPYC).", "r²SCAN relaxation of a film, in VASP (12 atoms): 976 s on 16 vCPUs (AMD EPYC).", "r²SCAN single point of a film, in VASP, 2 runs (12 atoms): 891 to 969 s each on 16 vCPUs (AMD EPYC, Intel Xeon).", "r²SCAN bands of a film, in VASP (12 atoms): 7,882 s on 16 vCPUs (AMD EPYC).", "r²SCAN single point of a bulk crystal, in VASP (8 atoms): 226 s on 16 vCPUs (Intel Xeon).", "PBEsol bands of a film, in VASP (12 atoms): 2,764 s on 16 vCPUs (AMD EPYC).", "PBEsol single point of a bulk crystal, in VASP (8 atoms): 100 s on 16 vCPUs (AMD EPYC).", "RPBE bands of a film, in VASP (12 atoms): 2,852 s on 16 vCPUs (AMD EPYC).", "RPBE single point of a bulk crystal, in VASP (8 atoms): 152 s on 16 vCPUs (Intel Xeon).", "PBEsol bands with spin–orbit coupling of a film, in VASP (12 atoms): 18,789 s on 16 vCPUs (AMD EPYC)."]}